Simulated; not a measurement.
{"film": "amorphous In–Ga–Zn oxide (In:Ga:Zn = 10:1:1)", "defect": "one H in an oxygen vacancy", "series": "Single H atoms in oxygen vacancies in amorphous In–Ga–Zn oxide (In:Ga:Zn = 10:1:1), from site to site", "method": "Plane-wave PAW DFT in our DFT code, at the one k-point (¼, ¼, ¼) and at the film's own fixed lattice. r²SCAN found the structures, with the middle of a smooth cutoff at 330 eV in the searches and then at 540 eV. HSE06, DD-PBE0 and HISS are single points at those structures, at 510 eV. DD-PBE0 has 1/ε∞ = 0.25 of exact exchange, by the film's calculated ε∞, and HISS is a double range-separated hybrid. An even number of electrons was relaxed without spin, and then tested for a lower magnetic state in r²SCAN, but in the hybrids only at saddles with a narrow gap. \"HSE06, relaxed\" is no single point, but has each structure converged again in HSE06. At each charge DFT relaxed starting structures about the site, and for a full shell that stayed there a learned potential proposed more. The lowest form at the site was taken, which needn't be the lowest in the cell. Where hops were searched, it then settled, step by step, into any lower minimum that it reaches with its electrons kept, either over less than 0.2 eV or, if that minimum is no hop away, by a way no higher than its lowest hop. Values are for the settled form unless they say otherwise. Only forms with the H on metal were searched, and a hydroxyl beside trapped electrons may lie lower. Further electrons count as the defect's if a metal within 4.2 Å of the H has a good share of them, so their trap may be a new bond beside it. Some starts at −1 moved metals or an O by 1 to 3 Å to make room for one, and how fast such a form arises is unknown. The learned potential followed up only the first round of those starts, and only where that gave a new or lower form. A formation energy has the Fermi level at the conduction edge, counts O from ½O₂ and H from ½H₂ at rest, and has Kumagai and Oba's correction for a charge's images. A level (q/q′) is the Fermi level at which those charges tie. Levels are counted from the same method's conduction edge in the perfect cell, with its atoms at rest, so a negative one is in the gap and a positive one in the band. That edge is at Γ, from a 2×2×2 mesh. Electrons that spread over more than a quarter of the atoms are the band's, and give no value. Atoms' shares and charges, lengths and harmonic wavenumbers are r²SCAN's. A free energy adds the ideal gas and three modes for each atom that comes or goes, and no other change in the film's vibrations or edges. To see whether the glass itself had relaxed, each full shell's form was undone, with any missing O put back in the best of up to 25 holes. A form one hop away wasn't, and may include such a gain. It's the end of one of the lowest few hops, and others may end lower. In, Ga and Zn count as bonded to O within 2.65, 2.35 and 2.5 Å, and to H within 2.45, 2.2 and 2.25. A bond to O is broken or made if it passes that by 0.15 Å on both sides. Coordinates are in Å from the O, the vacant site, the H or the middle of two H.", "film's_making": "The film is modelled by 7 cubic, periodic and stoichiometric cells of 177 atoms, with no surface and no hydrogen of their own. A learned potential cooled each from a melt, at 30 K/ps from 1,900 to 700 K, at no pressure. Most compositions were cooled more slowly, but those like this one then tend to crystallise. 1 more of this film's cells was dropped for beginning to crystallise. r²SCAN relaxed the cells to zero pressure, though a cube keeps a shear stress of about 1 GPa, and aged them: it put a vacancy (neutral, and +2) or a proton at each O, or a hydride beside each metal atom, relaxed, undid that and relaxed again, and kept any form that was over 0.04 eV lower with no O–O or metal–metal bond. A wider search can still find lower ones. A sputtered or ALD film isn't made so, and its structure may differ.", "known_errors": "At 34 sites r²SCAN's search was repeated with twice the effort and another seed. Of their 60 forms, 49 kept their energy within 0.05 eV. Seven came out lower, by up to 0.4 eV (about 30% of r²SCAN's gap), and four higher, by up to 0.75. Forms in five compositions were relaxed again in cells eight times as large, in r²SCAN at the lower cutoff and with no new search. Some bare vacancies then gave their electrons to the band, and fell by 0.4 to 1.5 eV (30% of r²SCAN's gap or more), so the small cell can hold forms that a film wouldn't. They were all three neutral ones whose filled level lay within 0.3 eV of the conduction edge, three of 13 from there to 0.7, and seven of nine at +1 within 0.6, but none of 13 deeper forms. With electrons kept at the defect, 39 levels moved by 0.05 eV (root mean square; 4% of that gap), and 81 formation energies by 0.06, but 20 others, in which more than five atoms move over 0.5 Å, by 0.18 (15%). At the same structures, 16 r²SCAN levels differed in VASP by 0.04 eV, and 40 formation energies by 0.07 (root mean squares; 3 and 5% of the gap). From each method's conduction edge, 29 levels lay on average 0.57 eV higher in r²SCAN than in the RPA with G₀W₀'s edge, and 0.40 higher in HSE06 (19 and 14% of G₀W₀'s gap). DD-PBE0's and HISS's differed from the RPA's by 2 and 5% of it (root mean squares), though their gaps are 17% wider. Those tests were made before starts that rearrange the film were added at −1. With about twice the starts, that form's energy then stayed within 0.05 eV at 11 of 16 sites, fell at two, by up to 0.7 eV (about half of r²SCAN's gap), and rose at three, by up to 0.5. In cells eight times as large, 20 forms with two electrons trapped beside one H were relaxed again too. Five of the nine whose filled level lay over r²SCAN's conduction edge or within 0.3 eV of it gave them to the band, but none of 11 deeper ones. With their electrons kept, their levels moved by 0.05 eV (root mean square; 3% of r²SCAN's gap). ", "lab_check": "We found no measured thermodynamic level or formation energy of this defect in an amorphous film, so those and their trends with composition are unchecked. In crystalline ZnO, r²SCAN makes H on an O site a shallow donor, as is observed. Five of hydrogen's harmonic wavenumbers in crystalline ZnO and In₂O₃ were 5.3% from measured ones in r²SCAN (root mean square, with the stretches' anharmonicity taken out), which just misses our bar of 5%. This defect's two were 8% low and 5% high. HSE06's gap of amorphous InGaZnO₄ is 21% under measured ones, and DD-PBE0's and HISS's are 8 to 9% over.", "cell": {"atoms": "In60 Ga6 Zn6 O105", "side_Å": 13.36, "film's_density_g/cm³": 6.57}, "site": "cell 4, site 123 (In4), an O that was chosen at random, apart from its cell's others", "that_O_in_the_perfect_film": {"its_metals_(and_how_many_O_each_has)": "In at 2.15 Å (5 O), In at 2.17 Å (5 O), In at 2.27 Å (5 O), In at 2.33 Å (5 O)", "Bader_charge_e": -1.27, "electron's_potential_energy_over_the_mean_at_O_eV": -0.09, "atoms_within_3.5_Å_xyz": "O 0.00 0.00 0.00; In -0.69 2.04 -0.01; In -1.78 -1.24 -0.01; In 1.12 0.19 1.96; In 0.70 -1.04 -1.96; O -1.41 -0.78 -2.07; O 1.32 2.16 0.94; O 2.04 -1.56 1.44; O -1.90 -1.25 2.07; O -0.52 2.42 -2.08; O -0.46 0.97 3.07; O 1.47 -2.77 -1.21; O -2.85 1.84 0.33; O -1.19 -3.24 0.42"}, "cell's_gap_eV": {"r²SCAN": 1.03, "HSE06": 2.08, "DD-PBE0": 2.76, "HISS": 2.98, "HSE06, relaxed": 2.14}, "calculated_static_permittivity_in_the_correction": 14.6, "charges": [{"charge": "+1", "starting_structures": "25", "hydrogen_is": "H on metal", "hydrogen": [{"nearest_O_Å": 2.583, "its_metals": "In at 1.85 Å (4 O), In at 2.01 Å (4 O)", "Bader_charge_e": -0.46}], "from_the_chosen_site_Å": 0.63, "film's_change": {"furthest_move": "In by 0.75 Å", "move_over_0.5_Å": "1 In"}, "atoms_within_3.5_Å_xyz": "H 0.00 0.00 0.00; In -0.24 1.81 -0.23; In -1.24 -1.55 -0.36; In 1.72 -0.02 1.92; O -0.48 -1.10 -2.28; O -1.34 -1.45 1.74; O 1.80 1.82 0.69; O -2.41 1.71 0.08; O 0.06 0.74 2.88; O 0.02 2.15 -2.29; O 2.51 -1.71 1.15; In -1.94 0.19 2.82; Zn -0.84 0.59 -3.29", "H's_wavenumbers_cm⁻¹": [1463, 815, 647], "formation_energy_eV": {"r²SCAN": 2.52, "HSE06": 2.44, "DD-PBE0": 2.75, "HISS": 3.02, "HSE06, relaxed": 2.48}, "of_which_the_images'_correction_in_r²SCAN_eV": 0.09, "a_lower_form_one_hop_away": {"hop": "from H on metal to a hydroxyl", "barrier_in_r²SCAN_eV": 1.09, "formation_energy_eV": {"r²SCAN": 1.96, "HSE06": 1.76, "DD-PBE0": 2.08, "HISS": 2.45, "HSE06, relaxed": 1.8}}, "to_add_for_a_free_energy_eV": {"for its O, against 0.2 bar of O₂": {"100 °C": -0.38}, "for its H, against 0.05 bar of H₂": {"100 °C": 0.3, "250 °C": 0.42}, "note": "Those two gases can't be in equilibrium together. In H₂, water sets a far lower potential for O, which wasn't calculated."}}, {"charge": "0", "starting_structures": "5, of which 5 gave electrons to the conduction band", "no_form": "r²SCAN found none here, and the hybrids weren't tried."}, {"charge": "−1", "starting_structures": "74, of which 51 gave electrons to the conduction band and 1 trapped their charge elsewhere in the film", "hydrogen_is": "H on metal", "hydrogen": [{"nearest_O_Å": 2.741, "its_metals": "In at 1.74 Å (4 O)", "Bader_charge_e": -0.37}], "trapped_electrons": {"of_the_highest_filled_level": "In with 4 O has 18% (and gains 0.59 e), In with 4 O has 12% (and gains 0.38 e)", "closest_of_those_metals": "In–In at 2.99 Å, against 3.45 in the perfect film"}, "from_the_chosen_site_Å": 1.83, "film's_change": {"furthest_move": "O by 0.37 Å"}, "atoms_within_3.5_Å_xyz": "H 0.00 0.00 0.00; In -0.67 -1.02 -1.24; O 0.32 -1.48 2.28; O 0.39 0.25 -2.72; O 1.31 2.21 -1.02; O -0.34 2.07 1.83; Zn 2.11 0.56 -1.79; O -0.16 -2.91 -0.50; In -0.46 0.25 3.04; O -2.81 -0.75 -1.11; O 2.77 -1.18 -1.21; In -2.48 1.92 0.94; In 1.61 2.66 1.04; O 2.51 0.70 2.03; In -0.32 2.22 -2.51; O -2.10 2.43 -1.15", "H's_wavenumbers_cm⁻¹": [1728, 627, 436], "trapped_electrons'_Kohn–Sham_level_eV": {"r²SCAN": 0.29, "HSE06": -0.1, "DD-PBE0": -0.72, "HISS": -0.46, "HSE06, relaxed": -0.33}, "formation_energy_eV": {"r²SCAN": 4.53, "HSE06": 4.17, "DD-PBE0": 3.89, "HISS": 4.21, "HSE06, relaxed": 4.1}, "of_which_the_images'_correction_in_r²SCAN_eV": 0.09, "to_add_for_a_free_energy_eV": {"for its O, against 0.2 bar of O₂": {"100 °C": -0.38}, "for its H, against 0.05 bar of H₂": {"100 °C": 0.28}, "note": "Those two gases can't be in equilibrium together. In H₂, water sets a far lower potential for O, which wasn't calculated."}}], "level_(+1/−1)_from_the_conduction_edge_eV": {"r²SCAN": 1.01, "HSE06": 0.86, "DD-PBE0": 0.57, "HISS": 0.6, "HSE06, relaxed": 0.81}, "that_level_with_the_lower_forms_one_hop_away_eV": {"r²SCAN": 1.29, "HSE06": 1.2, "DD-PBE0": 0.9, "HISS": 0.88, "HSE06, relaxed": 1.15}, "stable_charge_at_the_conduction_edge,_before_any_hop": {"r²SCAN": "+1", "HSE06": "+1", "DD-PBE0": "+1", "HISS": "+1", "HSE06, relaxed": "+1"}, "those_methods_agree_on_it": true, "formation_energy_of_this_site's_vacancy_with_no_H,_before_any_settling_elsewhere,_by_charge_eV": {"+2": {"r²SCAN": 2.13, "HSE06": 2.18, "DD-PBE0": 2.8, "HISS": 3.21, "HSE06, relaxed": 2.23}, "0": {"r²SCAN": 3.19, "HSE06": 3.0, "DD-PBE0": 3.04, "HISS": 3.52, "HSE06, relaxed": 2.96}}, "energy_of_filling_it_from_H₂,_for_each_H,_with_electrons_at_the_conduction_edge_eV": {"from charge 0 to +1": {"r²SCAN": -0.67, "HSE06": -0.56, "DD-PBE0": -0.29, "HISS": -0.5, "HSE06, relaxed": -0.48}, "from charge +2 to +1": {"r²SCAN": 0.39, "HSE06": 0.26, "DD-PBE0": -0.05, "HISS": -0.19, "HSE06, relaxed": 0.25}}, "notes": ["At charge −1, in r²SCAN and HSE06, the highest filled level lies over the conduction edge or within 0.3 eV of it, so in a larger cell the band may take its electrons."], "note_on_the_runs": "A run of rough relaxations has up to four, with the time of all and the steps of the longest.", "run_times": ["rough r²SCAN relaxations of a search, in our DFT code, 12 runs (177 atoms): 92 to 546 s each on 8 vCPUs (AMD EPYC).", "relaxations with a learned potential, and not DFT, 2 runs (177 atoms): 7 to 8 s each on one shared H100.", "rough r²SCAN relaxations of a search, in our DFT code, 29 runs (177 atoms): 98 to 2,883 s each on 4 vCPUs (AMD EPYC, AMD EPYC 9755, Intel Xeon).", "r²SCAN relaxation and single point, in our DFT code, 2 runs (177 atoms): 191 to 366 s each on 8 vCPUs (AMD EPYC).", "single points in HSE06, DD-PBE0, HISS, with the search for lower states, in our DFT code, 2 runs (177 atoms): 40 to 42 s each on one H200.", "HSE06 relaxation and single point, in our DFT code, 2 runs (177 atoms): 21 to 24 s each on one H200.", "r²SCAN force constants by finite differences, in our DFT code, 3 runs (177 atoms): 245 to 410 s each on 8 vCPUs (AMD EPYC).", "single points in HSE06, DD-PBE0, HISS, with the search for lower states, in our DFT code (177 atoms): 64 s on one H100.", "HSE06 relaxation and single point, in our DFT code (177 atoms): 30 s on one H100.", "the molecule O₂ in each method, in our DFT code (2 atoms): 82 s on one H200.", "the molecule H₂ in each method, in our DFT code (2 atoms): 65 s on one H200.", "rough r²SCAN relaxations of a search, in our DFT code (177 atoms): 9 s on one H200.", "r²SCAN relaxation and single point, in our DFT code (177 atoms): 12 s on one H200.", "single points in r²SCAN, HSE06, DD-PBE0, HISS, with the search for lower states, in our DFT code (177 atoms): 141 s on one H200.", "single points in HSE06, with the search for lower states, in our DFT code (177 atoms): 43 s on one H200."]}